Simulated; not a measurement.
{"formula": "BaSr2SiO", "space_group": "P4/mmm", "property": "optical response and colour of a metal", "method": {"name": "r²SCAN+rVV10", "program": "dft", "known_error": "In our tests on 21 metals, its reflectance near 633 nm missed the measured one by 4 percentage points in the median, but by 19 to 28 in copper, TiN and AuAl₂, and in an earlier test by 38 in VN."}, "notes": ["The spectrum is that of independent particles, without local fields or spin–orbit coupling. The free electrons' damping isn't calculated, but taken as 0.1 eV. The transitions between bands are smeared by 0.1 eV, and their lifetimes, which would smooth peaks and dips, are left out.", "A reflectance is a flat surface's at normal incidence, and the colour is that of its mirror reflection in daylight. They and ε are means over polarisations. The film is free-standing and has that mean ε, and the sunlight is AM1.5G. The sphere is far smaller than the wavelength, and a value for a range is a mean over photon energy."], "caution": "Some of these results are doubtful; see the notes after them.", "values": {"unscreened_plasma_energy_of_free_electrons_eV": null, "polarisation_of_plasmon_and_onset": "none, as they are those of the mean ε", "lowest_plasmon_eV": null, "interband_onset_eV": null, "reflectance_percent": {"450 nm": 36, "550 nm": 36, "633 nm": 35, "650 nm": 35}, "permittivity_at_633_nm": {"ε1": 7.8, "ε2": 9.4}, "interband_ε2": {"0.5 eV": 9.6, "0.75 eV": 8.6, "1 eV": 8.5, "1.25 eV": 8.5, "1.5 eV": 9.3, "2 eV": 9.6, "3 eV": 10, "5 eV": 4.5}, "colour_CIELAB": {"L*": 67, "a*": 0, "b*": -1, "C*": 1}, "sunlight_absorbed_by_an_opaque_piece_percent": 64, "daylight_through_a_10_nm_film_percent": 40, "width_of_hyperbolic_range_eV": 0.0, "absorption_of_a_small_sphere_in_water_um2_per_um3": {"400 to 700 nm": 15, "700 to 1350 nm": 5.1}, "mean_interband_ε2_from_800_to_2500_nm": 8.8}, "structure": {"cell": {"a": 5.076, "c": 5.249}, "sites": [["Ba", "1a", 0, 0, 0], ["Sr", "2e", 0, 0.5, 0.5], ["Si", "1c", 0.5, 0.5, 0], ["O", "1b", 0, 0, 0.5]], "relaxed_in": "r²SCAN+rVV10", "starting_structure": "a calculated one from the Alexandria database"}, "ground_state": {"method": "r²SCAN+rVV10", "program": "dft", "energy_above_hull_meV_per_atom": 62, "magnetic_order": "none"}, "notes_on_the_results": {"notes": ["In this method it is a semimetal, whose few free carriers depend on how the Fermi level is smeared. Their plasma energy comes out about 0.5 eV (0.5 across c and 0.4 along c), which is too rough to count as a value, and the plasmon gets none either.", "Up to 8 eV, the mean ε₂ of the transitions between bands has local peaks of 10 at 2.9 eV and 5.6 at 5.2 eV. It is already over 1 at 0.3 eV, the lowest energy that is looked at, so no onset is given.", "At 633 nm, depending on the polarisation, it reflects 33% across c and 39% along c, a contrast of 6 points.", "Between 0.5 and 5 eV, a small sphere of it in water absorbs with its most prominent peak at 4.63 eV, where its cross-section for each volume is 97 μm² per μm³ and ε is −1.7 + 3.6i for the polarisation that absorbs most. The sphere's plasmon needs ε₁ near −3.5 and a small ε₂.", "From 3.72 eV to 4.41 eV, ε₁ is negative for one polarisation and positive for another, and that is the widest of several such stretches. But to count as hyperbolic it has to be larger in size than ε₂ in both, and no such range is 0.05 eV wide. Within that stretch it comes nearest at 4.04 eV, where ε is −0.81 + 6.9i across c and 1.2 + 6.4i along c.", "The remaining notes are on the crystal's structure and ground state.", "The ground state's bands, in r²SCAN+rVV10, touch or overlap only slightly, and that functional can close a real gap."]}, "run_times": {"this_property": ["r²SCAN+rVV10 single point with independent-particle optics (5 atoms, 250 k-points, 73 bands, k·p interpolation between the k-points): 26 s on 4 vCPUs (AMD EPYC)."]}}